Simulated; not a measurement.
{"material": "amorphous SiO₂/largely crystalline HfO₂ with an oxide layer of 75% Lu and 25% W", "family": "dipole layers between amorphous silica and largely crystalline hafnia", "design": {"dopant": "W", "codopant": "Lu", "share": 75}, "added_cations_1e14_per_cm2": {"Lu": 5.44, "W": 1.81}, "method": "Learned potentials made this structure. NEP89 quenched the two films, and PET-MAD relaxed them, and then, with every mass set to 25 u, melted the middle of the stack at 5000 K, held it at 3200 K for 4.5 ps, cooled it to 1400 K in 9 ps and then to 100 K, and relaxed it. r²SCAN at 500 eV (PAW, Γ point, dipole correction) then relaxed it for up to 12 steps, towards 0.12 eV/Å. Atoms tagged 0 stayed where the potentials put them, and those tagged 2 moved as one body. The undoped stacks' and crystalline oxides' values were calculated beforehand in the DFT code, with the same PAW files. A threshold shift is the vacuum step of a blank, which is the same stack with a layer of HfO₂, less this stack's.", "check_against_measurements": "This method missed its check: for six elements, differences between mean shifts were 0.32 V off, where 0.25 was allowed and predicting no change gives 0.44. That supports a large change's direction, and not its size. The other quantities are unchecked. No measured shift was compared for Lu. No measured shift was compared for W.", "limits": "There is no silicon channel, gate metal or fixed charge, and the layer was put at the interface by hand. The potentials have no explicit long-range electrostatics. PET-MAD's energies favour large dipoles more than r²SCAN's do, so it probably exaggerates differences between layers. The slab's free faces can set its gap. The melt's height is fixed by an assumed volume for each oxide, which the added thickness mostly repeats.", "note": "This is one small glass. Its step scatters from glass to glass by 0.6 to 1.2 V, depending on the layer, so only the mean of many is a prediction. A state's shares are as the DFT code divides it among the atoms, and another division would give other shares.", "zero_of_the_shifts": "The blank only adds HfO₂ to HfO₂, which should shift nothing, yet its vacuum step lies 0.26 ± 0.05 V from that of the stack with no layer, for an unknown cause. So the zero of these shifts is unsure by about that much, and those from the blank were mostly more negative than the measured ones. This layer's mean shift is negative from the blank and positive from the stack with no layer, so the calculation doesn't show which way it moves a threshold.", "threshold_shift_of_all_cells_V": {"mean": -0.104, "standard_error": 0.07, "cells": 127, "mean_from_the_stack_with_no_layer": 0.164}, "r2SCAN": {"vacuum_step_hafnia_less_silica_eV": -1.718, "slab_gap_eV": 2.213, "highest_filled_state_shares": {"O": 0.89, "Si": 0.04, "Hf": 0.0, "Lu": 0.06, "W": 0.0}, "lowest_empty_state_shares": {"O": 0.39, "Si": 0.0, "Hf": 0.07, "Lu": 0.01, "W": 0.53}, "threshold_shift_V": 0.29, "largest_force_left_eV_per_angstrom": 0.118, "dopants": {"Lu": {"effective_coordination_number": 5.15, "oxygen_bond_angstrom": 2.194, "share_of_its_oxygens_on_Si": 0.55, "share_of_its_oxygens_on_Hf": 0.52}, "W": {"effective_coordination_number": 4.5, "oxygen_bond_angstrom": 1.829, "share_of_its_oxygens_on_Si": 0.1, "share_of_its_oxygens_on_Hf": 0.7}}, "Si_O_Si_bridges": 39, "oxygens_on_one_Si": 18, "O_O_bonds": 0}, "structure_from_the_learned_potentials": {"cell_angstrom": [10.5, 10.5, 30.0], "elements": "O Si Si Si O O O Si O O O Si Si O Si O Si Si Si O Si O O Si O O O Si Si O O O O O Si O O Si O O Si O O O O Si O O Si O O O O Si O Si O O O Si Si O O Si O O O O O O O O O O O O O O O Hf O O O Hf O O O Hf O O Hf O Hf O O O O Hf O O O Hf O O Hf O O Hf Hf Hf O O O Hf O Hf O O O O O Hf Hf Hf Hf O O O Hf Hf O O Hf O O O Hf Hf Hf O Hf O O O O O O O Lu Lu O O W O O O O O O Lu W O O Lu Lu O Lu", "tags": "00111100000110111001000110100110001110100111110011010100111110001101111012212111111212121221211121122221122121122121221212122111122212221121222111111111111111111111111", "positions_angstrom": [[3.377, 3.662, 6.168], [4.443, 4.417, 7.152], [7.245, 6.731, 9.272], [1.104, 10.423, 14.659], [6.39, 5.253, 13.005], [2.046, 7.604, 12.362], [4.053, 10.207, 8.617], [3.452, 9.07, 7.614], [10.32, 10.194, 5.982], [0.429, 7.787, 7.265], [9.6, 4.135, 7.48], [3.466, 4.582, 14.943], [4.948, 0.043, 9.92], [0.727, 4.237, 5.524], [9.142, 4.57, 16.241], [4.719, 1.686, 10.016], [0.765, 6.949, 11.597], [1.226, 7.245, 8.613], [0.24, 4.218, 8.598], [5.196, 3.868, 11.2], [5.361, 7.169, 7.096], [0.87, 9.965, 8.436], [9.397, 2.346, 5.491], [7.262, 10.326, 13.267], [0.787, 1.074, 10.396], [4.699, 8.564, 6.71], [10.452, 3.691, 10.082], [9.644, 3.925, 5.893], [10.428, 0.563, 9.112], [4.568, 9.637, 11.141], [9.101, 10.432, 9.783], [4.219, 6.012, 7.029], [7.773, 5.666, 8.124], [6.551, 6.678, 6.104], [1.362, 1.142, 11.915], [8.517, 3.548, 13.101], [2.625, 3.371, 10.655], [0.819, 9.331, 6.936], [3.622, 5.769, 18.439], [2.749, 7.837, 8.452], [1.814, 3.294, 6.371], [8.107, 8.024, 9.726], [0.502, 0.341, 13.082], [0.669, 1.355, 15.339], [6.805, 2.253, 15.387], [3.468, 6.946, 12.871], [6.019, 4.172, 6.759], [0.948, 5.666, 8.71], [7.821, 9.564, 10.256], [6.543, 10.284, 9.576], [9.992, 1.498, 7.858], [9.819, 6.977, 12.258], [1.41, 1.772, 5.96], [4.141, 3.172, 10.096], [2.364, 9.515, 6.486], [7.235, 5.285, 6.614], [3.36, 8.19, 18.598], [2.883, 0.998, 12.145], [0.731, 7.649, 10.114], [1.177, 3.838, 11.177], [5.632, 5.434, 11.588], [4.112, 3.984, 8.677], [5.928, 7.349, 8.624], [10.37, 1.303, 6.277], [6.86, 5.886, 10.604], [0.778, 2.725, 12.358], [1.483, 3.366, 7.969], [7.66, 9.544, 11.889], [4.559, 3.514, 14.46], [1.186, 5.344, 11.64], [4.31, 6.33, 11.566], [8.346, 4.826, 5.498], [9.292, 5.685, 15.105], [3.38, 5.36, 22.692], [10.379, 0.109, 22.689], [1.51, 1.49, 20.901], [6.879, 7.888, 22.501], [5.213, 9.116, 20.778], [4.966, 7.964, 16.458], [3.206, 2.162, 20.022], [1.265, 9.352, 20.693], [8.56, 9.21, 20.292], [8.787, 3.98, 20.038], [10.38, 3.886, 24.077], [8.85, 1.458, 20.823], [8.628, 2.593, 24.449], [10.272, 6.919, 18.712], [1.63, 1.223, 22.971], [1.868, 7.328, 16.47], [5.129, 7.845, 24.457], [3.38, 3.885, 24.074], [7.116, 1.041, 19.008], [5.131, 1.222, 22.971], [0.162, 9.276, 15.329], [1.923, 6.801, 20.797], [8.114, 0.212, 16.95], [3.378, 2.634, 22.488], [9.762, 2.19, 13.907], [7.748, 4.789, 17.102], [1.633, 5.033, 24.508], [3.38, 0.107, 22.686], [8.63, 6.478, 22.988], [1.629, 2.592, 24.442], [10.2, 4.638, 17.502], [10.261, 8.132, 20.333], [8.63, 10.289, 24.505], [10.38, 5.362, 22.696], [3.063, 8.726, 20.586], [10.379, 9.142, 24.084], [9.041, 0.317, 19.059], [6.808, 6.134, 19.01], [5.13, 2.591, 24.443], [10.372, 2.638, 22.49], [10.344, 8.102, 16.865], [5.13, 5.032, 24.507], [5.352, 10.406, 19.335], [10.371, 7.889, 22.502], [8.627, 7.846, 24.463], [2.138, 3.989, 15.586], [6.878, 2.636, 22.489], [6.487, 8.836, 18.573], [8.629, 1.226, 22.974], [6.755, 7.722, 20.328], [5.132, 6.474, 22.985], [6.881, 3.885, 24.076], [1.825, 3.969, 20.314], [3.408, 0.096, 19.516], [5.19, 1.42, 20.765], [6.823, 8.872, 16.47], [3.38, 9.141, 24.08], [6.882, 5.361, 22.693], [1.631, 10.288, 24.502], [0.032, 2.825, 20.413], [5.129, 10.288, 24.503], [1.627, 7.846, 24.455], [8.632, 5.034, 24.509], [3.344, 5.319, 20.389], [8.781, 5.548, 18.856], [6.88, 9.14, 24.083], [2.768, 2.464, 18.195], [1.63, 6.475, 22.985], [6.881, 0.108, 22.689], [3.377, 7.886, 22.5], [8.392, 7.772, 16.725], [6.105, 2.858, 17.958], [6.925, 9.346, 14.537], [5.964, 0.809, 13.076], [8.462, 0.807, 13.709], [6.834, 2.808, 20.333], [8.523, 5.672, 13.18], [3.108, 5.656, 13.793], [4.983, 6.567, 20.896], [3.494, 7.142, 17.129], [5.438, 0.249, 16.995], [4.248, 5.53, 16.156], [2.636, 10.12, 14.677], [4.742, 3.878, 19.977], [10.286, 1.865, 18.655], [8.626, 6.686, 20.788], [6.199, 2.99, 13.35], [6.738, 1.478, 16.943], [10.339, 9.42, 18.324], [9.415, 3.071, 15.697], [4.117, 10.069, 13.131], [5.568, 4.853, 17.815], [4.334, 8.03, 13.605], [1.107, 2.805, 16.922]]}, "structure_after_r2SCAN": {"cell_angstrom": [10.5, 10.5, 30.0], "elements": "O Si Si Si O O O Si O O O Si Si O Si O Si Si Si O Si O O Si O O O Si Si O O O O O Si O O Si O O Si O O O O Si O O Si O O O O Si O Si O O O Si Si O O Si O O O O O O O O O O O O O O O Hf O O O Hf O O O Hf O O Hf O Hf O O O O Hf O O O Hf O O Hf O O Hf Hf Hf O O O Hf O Hf O O O O O Hf Hf Hf Hf O O O Hf Hf O O Hf O O O Hf Hf Hf O Hf O O O O O O O Lu Lu O O W O O O O O O Lu W O O Lu Lu O Lu", "tags": "00111100000110111001000110100110001110100111110011010100111110001101111012212111111212121221211121122221122121122121221212122111122212221121222111111111111111111111111", "positions_angstrom": [[3.377, 3.662, 6.168], [4.443, 4.417, 7.152], [7.275, 6.774, 9.237], [1.086, 10.594, 14.602], [6.348, 5.384, 12.963], [2.057, 7.688, 12.236], [4.053, 10.207, 8.617], [3.452, 9.07, 7.614], [10.32, 10.194, 5.982], [0.429, 7.787, 7.265], [9.6, 4.135, 7.48], [3.435, 4.726, 14.769], [4.91, 0.105, 9.926], [0.727, 4.237, 5.524], [9.061, 4.798, 16.016], [4.637, 1.748, 10.038], [0.693, 7.107, 11.582], [1.226, 7.245, 8.613], [0.24, 4.218, 8.598], [5.17, 3.996, 11.163], [5.361, 7.169, 7.096], [0.87, 9.965, 8.436], [9.397, 2.346, 5.491], [7.267, 10.441, 13.195], [0.816, 1.118, 10.365], [4.699, 8.564, 6.71], [10.422, 3.72, 10.079], [9.644, 3.925, 5.893], [10.428, 0.563, 9.112], [4.514, 9.718, 11.159], [9.09, 10.488, 9.796], [4.219, 6.012, 7.029], [7.773, 5.666, 8.124], [6.551, 6.678, 6.104], [1.373, 1.241, 11.882], [8.467, 3.624, 12.933], [2.597, 3.587, 10.687], [0.819, 9.331, 6.936], [3.632, 6.07, 18.258], [2.749, 7.837, 8.452], [1.814, 3.294, 6.371], [8.1, 8.096, 9.668], [0.516, 0.421, 13.019], [0.661, 1.549, 15.234], [6.828, 2.41, 15.221], [3.488, 7.067, 12.734], [6.019, 4.172, 6.759], [0.948, 5.666, 8.71], [7.8, 9.624, 10.233], [6.51, 10.36, 9.588], [9.992, 1.498, 7.858], [9.781, 7.334, 12.258], [1.41, 1.772, 5.96], [4.093, 3.249, 10.115], [2.364, 9.515, 6.486], [7.235, 5.285, 6.614], [3.272, 8.486, 18.363], [2.895, 1.174, 12.163], [0.666, 7.692, 10.062], [1.114, 3.965, 11.19], [5.637, 5.559, 11.528], [4.112, 3.984, 8.677], [5.928, 7.349, 8.624], [10.37, 1.303, 6.277], [6.956, 5.945, 10.611], [0.76, 2.81, 12.328], [1.483, 3.366, 7.969], [7.628, 9.589, 11.857], [4.555, 3.629, 14.432], [0.883, 5.444, 11.709], [4.4, 6.557, 11.424], [8.346, 4.826, 5.498], [9.163, 5.831, 14.813], [3.362, 5.703, 22.504], [10.361, 0.452, 22.501], [1.483, 1.815, 20.709], [6.861, 8.23, 22.314], [5.19, 9.416, 20.61], [5.113, 8.077, 16.426], [3.183, 2.462, 19.834], [1.28, 9.673, 20.556], [8.584, 9.549, 20.165], [8.77, 4.322, 19.787], [10.362, 4.229, 23.89], [8.84, 1.804, 20.651], [8.61, 2.935, 24.262], [10.355, 7.159, 18.621], [1.611, 1.565, 22.784], [1.85, 7.53, 16.261], [5.111, 8.187, 24.27], [3.362, 4.227, 23.887], [7.127, 1.37, 18.847], [5.113, 1.564, 22.784], [0.097, 9.488, 15.258], [1.933, 7.119, 20.619], [8.129, 0.43, 16.848], [3.36, 2.976, 22.301], [9.72, 2.329, 13.81], [7.684, 5.039, 16.886], [1.615, 5.375, 24.321], [3.361, 0.449, 22.498], [8.611, 6.821, 22.801], [1.611, 2.935, 24.255], [10.144, 4.991, 17.239], [10.275, 8.454, 20.169], [8.612, 10.632, 24.318], [10.362, 5.705, 22.509], [3.057, 9.026, 20.379], [10.36, 9.484, 23.897], [9.049, 0.606, 18.904], [6.762, 6.413, 18.819], [5.112, 2.934, 24.256], [10.354, 2.98, 22.303], [10.412, 8.313, 16.792], [5.112, 5.374, 24.32], [5.363, 10.726, 19.201], [10.352, 8.232, 22.315], [8.609, 8.188, 24.276], [2.06, 4.189, 15.355], [6.86, 2.978, 22.302], [6.541, 9.16, 18.465], [8.611, 1.568, 22.787], [6.727, 7.994, 20.151], [5.114, 6.816, 22.798], [6.863, 4.227, 23.889], [1.793, 4.292, 20.153], [3.42, 0.399, 19.315], [5.186, 1.742, 20.593], [6.92, 9.047, 16.413], [3.362, 9.483, 23.893], [6.864, 5.703, 22.506], [1.613, 10.63, 24.315], [-0.003, 3.156, 20.227], [5.11, 10.63, 24.316], [1.609, 8.188, 24.268], [8.613, 5.376, 24.322], [3.323, 5.611, 20.204], [8.756, 5.899, 18.613], [6.862, 9.482, 23.896], [2.721, 2.795, 18.028], [1.612, 6.818, 22.798], [6.862, 0.45, 22.501], [3.359, 8.228, 22.313], [8.458, 7.89, 16.737], [6.044, 3.118, 17.755], [6.916, 9.497, 14.481], [5.982, 0.935, 12.979], [8.489, 0.895, 13.615], [6.812, 3.172, 20.133], [8.511, 5.785, 12.867], [3.158, 5.673, 13.494], [4.962, 6.881, 20.715], [3.49, 7.399, 16.933], [5.436, 0.484, 16.837], [4.137, 5.752, 15.941], [2.612, 10.254, 14.69], [4.714, 4.176, 19.811], [10.266, 2.176, 18.484], [8.594, 7.012, 20.592], [6.18, 3.122, 13.248], [6.732, 1.703, 16.805], [10.356, 9.674, 18.219], [9.363, 3.264, 15.578], [4.118, 10.201, 13.148], [5.56, 5.13, 17.545], [4.258, 8.126, 13.604], [1.045, 3.066, 16.753]]}, "run_times": ["melt and quench of 2 cells with the learned potential PET-MAD, 64 runs (167 atoms): 3,317 to 6,830 s each on 4 vCPUs (AMD EPYC).", "r²SCAN relaxation, 128 runs (167 atoms): 148 to 882 s each on 16 vCPUs (AMD EPYC, Intel Xeon).", "HSE06 single point, 4 runs (167 atoms): 535 to 853 s each on 16 vCPUs (AMD EPYC, Intel Xeon)."]}